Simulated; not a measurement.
{"formula": "C20H8CoN6S8", "space_group": "P-1", "property": "band gap", "method": {"name": "HSE06, without phonons or spin–orbit coupling", "program": "dft", "known_error": "In our tests on 44 magnetic insulators of 3d metals, HSE06 missed the measured gap, mostly an edge of absorption, by 0.7 eV on average, and was usually too wide."}, "notes": ["The least direct gap is taken within one spin.", "HSE06's band edges were sought on its k-mesh, at points where the ground state's bands lie at or near their edges, and where its own levels pointed to a narrower gap. So a place that symmetry doesn't fix is usually taken from those bands, and is only rough.", "HSE06 can open a false gap in a magnetic chalcogenide, pnictide or intermetallic compound of V, Cr, Fe, Co or Ni that is really a metal, or make a real gap far too wide: in one of our tests three times the measured one.", "Coordinates of k are in the reciprocal axes of the conventional cell.", "The remaining notes are on the crystal's structure and ground state.", "r²SCAN+rVV10 can choose the wrong magnetic order, or give one to a crystal that really has none."], "caution": "The crystal's structure or ground state is in some doubt; see the notes after the results.", "structure": {"cell": {"a": 6.892, "b": 7.116, "c": 12.791, "alpha": 78.6, "beta": 79.3, "gamma": 71.86}, "sites": [["Co", "1a", 0, 0, 0], ["C", "2i", 0.0655, 0.3338, 0.648], ["C", "2i", 0.115, 0.8404, 0.6695], ["C", "2i", 0.1223, 0.8773, 0.773], ["C", "2i", 0.1431, 0.3465, 0.739], ["C", "2i", 0.2036, 0.2798, 0.5585], ["C", "2i", 0.3095, 0.8422, 0.8089], ["C", "2i", 0.3573, 0.3029, 0.7391], ["C", "2i", 0.4165, 0.2365, 0.5589], ["C", "2i", 0.4992, 0.759, 0.7483], ["C", "2i", 0.4962, 0.2457, 0.6485], ["N", "2i", 0.116, 0.8072, 0.5842], ["N", "2i", 0.1881, 0.4143, 0.9198], ["N", "2i", 0.3415, 0.3163, 0.2967], ["H", "2i", 0.0988, 0.6285, 0.3528], ["H", "2i", 0.1461, 0.2701, 0.4872], ["H", "2i", 0.3391, 0.7909, 0.3515], ["H", "2i", 0.4786, 0.8044, 0.5124], ["S", "2i", 0.0034, 0.4126, 0.8596], ["S", "2i", 0.1033, 0.0374, 0.1437], ["S", "2i", 0.3196, 0.8885, 0.9345], ["S", "2i", 0.4163, 0.3268, 0.8596]], "relaxed_in": "r²SCAN+rVV10", "starting_structure": "a measured one from the Crystallography Open Database"}, "values": {"band_gap_eV": 1.19, "gap_type": "between opposite spins", "valence_top_at": "zone-boundary point k = (0, 0.5, 0.5)", "conduction_bottom_at": "zone-boundary point k = (0.5, 0.5, 0)", "least_direct_gap_eV": 1.24, "least_direct_gap_at": "near k = (0.18, 0.49, 0.6)"}, "ground_state": {"method": "r²SCAN+rVV10", "program": "dft", "energy_above_hull_meV_per_atom": 363, "band_gap_eV": 0.74, "magnetic_order": "ferromagnetic", "kind_of_order_is_decided_in_this_method": false}, "notes_on_the_results": {"notes": ["The valence top is in the majority spin, and the conduction bottom in the other.", "The remaining notes are on the crystal's structure and ground state.", "The magnetic order is undecided, since the lowest states are too close to rank with confidence."]}, "run_times": {"this_property": ["HSE06 single point with band energies, 2 runs (43 atoms, 18 k-points, bands at 7 k-points, spin-polarised): 46 to 47 s each on 32 vCPUs (AMD EPYC).", "PBEsol+U single point, 2 runs (43 atoms, 6 k-points, spin-polarised): 8 to 26 s each on 4 vCPUs.", "PBEsol+U search for the lowest filling of the orbitals (43 atoms, 6 k-points, spin-polarised, light settings): 35 s on 4 vCPUs (AMD EPYC).", "Together these used 54 vCPU-minutes."]}}